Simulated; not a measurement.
{"title": "A matched pair for the selective deposition of Mo: MoCl₅, with iPrOH as the inhibitor, on W(110) and on Si₃N₄", "precursor": "MoCl₅ [molybdenum pentachloride]", "inhibitor": "iPrOH [isopropanol]", "co-reactant": "H₂ [hydrogen]", "series": ["Selective deposition: each precursor, after iPrOH [isopropanol], on two surfaces. The first is bare W(110), and the second is amorphous Si₃N₄ with 4.3 NH₂ and 4.3 NH per nm²", "Selective deposition: MoCl₅ [molybdenum pentachloride], after each inhibitor, on two surfaces. The first is bare W(110), and the second is amorphous Si₃N₄ with 4.3 NH₂ and 4.3 NH per nm²"], "method": "Plane-wave PAW DFT, on periodic slabs. Learned potentials quenched any glass and proposed the poses and paths, and r²SCAN+rVV10 refined the lowest, so it gives the structures, bond lengths and charges. The other functionals' energies are single points on those structures, with hybrids only where the slab has a gap. A lower pose or path may exist, and only a few sorts of first reaction were searched. On a layer those were up to three sorts at what is left of the surface, and one attack on the inhibitor.", "known_errors": "Such calculations failed our test of whether they predict a measured selectivity. A kinetic rule, which we fixed beforehand, turned their energies into a call of growth on one surface, on the other, or with no selectivity. It was right for 22 of 50 published cases (44%), where always saying “no selectivity” is right for 25. Of the 25 selective cases it got 6 and had 3 backwards, and it called 9 of the other 25 selective. Where all the functionals agreed it was right for 19 of 38. On 24 further cases it got 11, as does that same guess. This tests the slabs, the energies and that rule together, and says nothing of any one energy's accuracy. The simpler comparisons of rates that are given here weren't tested themselves, and neither they nor the methods' agreement should be read as a forecast of whether or where a film grows. Each surface is one small, ideal patch, which is taken to stay as it is. A rate is that of the most reactive site that was found, however scarce, so a face with few such sites can seem as reactive as one with many. Steps, grain boundaries, dirt, later reactions, the precursor's decomposition in the gas and the growth of nuclei are left out, so a ratio of first steps' rates isn't a film's selectivity. This method's transition states missed our check against measurements: r²SCAN+rVV10 put 18 of 19, mostly of small molecules on silicon and metals, lower against the gas than experiments do, and was off by 0.38 eV on average (76% of their mean size, or 3.7 decades in a rate at 250 °C), and rev-vdW-DF2 by 0.30 eV (59%). A second check judged r²SCAN+rVV10's mean errors by pass marks that we fixed beforehand. Its measurements are mostly of small molecules, and its desorptions mostly of weakly bound ones, near 200 K. The 55 free-energy barriers to desorption from metals were 22% off, mostly too high, which passes, but is no better than guessing one value for all (rev-vdW-DF2 was 30% off, mostly too low, and misses). Without Au and Ag r²SCAN+rVV10's error is 32%, which would miss. The 31 on bare oxides and graphite were 18% off, which passes (rev-vdW-DF2 was 29% off, and misses). The 20 prefactors of desorption were 1.5 decades off, mostly too high, which only just passes, but is no better than guessing one value for all. The 16 free-energy barriers to a first reaction on metals were 26% off, mostly too low, which misses (rev-vdW-DF2 was 26% off, mostly too low, and misses). The 14 free-energy barriers to a layer's decomposition on metals were 51% off, mostly too high, which misses, and is no better than guessing one value for all (rev-vdW-DF2 was 50% off, and misses). The worst was four times too high, in a perfect layer that left its fragments no free site, and 3 more layers gave no value. The 10 chances that a precursor reacts at a collision were 4.2 decades off, too high in 8, which misses, and is no better than guessing one value for all (rev-vdW-DF2 was 4.0 decades off, too high in 8, and misses). About half of those references are our estimates from the dose that saturates a face, whereas the calculation is for its best site. The 12 chances that H₂ or CH₄ reacts at a collision with a metal were 1.6 decades off, too high in 12, which passes (rev-vdW-DF2 was 1.0 decades off, too high in 10, and passes). The 43 full layers' densities were 27% off, which misses. On metals the outcome was right for 42 of 43 molecules that react on heating, and 18 of 27 that leave whole, which misses. Another 5 of its slowest cases hadn't ended. No rate was checked for a precursor of Mo, Ru or Hf, on a native oxide, or for any precursor on a layer. The Si₃N₄ slab isn't in its lowest form. The values here count from the slab as it was prepared, unless they say otherwise.", "definitions": "Energies are electronic ones, in eV, with no zero-point term. A binding energy, a top and a reaction energy count from the surface and the molecule apart, and are negative where they lie lower. A reaction's top is its highest saddle, or what stands in for one, and its products may lie higher still. Its barrier is that top above the whole molecule's bound state, as it's given. No barrier was searched between that state and the gas or a path's start, so the desorption barrier is taken as the binding's size. A reaction's values are those of the site where its path was followed, and its product may lie lower at another. A table of the fastest reaction's rates takes each method's own fastest at each temperature. But on a layer each reaction's way in from the gas was followed too, and gives the top where it's the harder step. A layer's loss counts from the intact layer, with any co-reactant apart. It's that of one of the better-held molecules, so a weaker one may go sooner, and the last ones later. A method that has no value for it is given r²SCAN+rVV10's in the fates. Those and the uptakes are a freshly dosed layer's, before any co-reactant. A star marks what is bound to the surface, and ·H a molecule or ligand that has taken up a hydrogen.", "rates": {"about": "Rates are by transition-state theory, from each named method's energies on r²SCAN+rVV10's structures, with a value for each temperature. The spread is the range of the methods' logarithms. rev-vdW-DF2 and optB88-vdW are close kin, so their agreement shows little. Gases are ideal, with their translation, rigid rotation, symmetry number and spin. Calculated vibrations are r²SCAN+rVV10's harmonic ones, of the whole molecule and of the surface's light atoms that it engages. A small imaginary one counts as real, and any under 50 cm⁻¹ is raised to that. Vibrations from the clean face are r²SCAN+rVV10's harmonic ones for the same sort of state without the inhibitor, so they leave out any entropy that crowding takes. Estimated vibrations come from a rule of ours, which turns a gas's rigid motions into soft vibrations and is fitted to calculated ones, so their prefactors are only typical ones. On 919 calculated states, most of them outside that fit, it misses the free energy's thermal part by 12% on average (about 13-fold in a rate at 280 °C), and by far more with bulky ligands, so it's shifted to match a like calculated state where there is one. Every site is taken to cover 0.2 nm², to match the calculated one, to ignore its neighbours and to trap each molecule that strikes it while it's empty. Desorption follows from that by detailed balance. “At once” marks a constant over kT/h, about 10¹³ s⁻¹, where this theory fails and no spread is given. A reaction's rate is how fast an unreacted site is converted for good, if that were its only reaction. A product can fall back until its by-product leaves, or until a further step uses it up, which is assumed to take a second. Only the time that a site spends unreacted is counted, so a rate can exceed that step's. A layer's group that leaves as a molecule counts as lost only once it's in the gas. An H atom that splits off an arriving molecule on a metal is assumed not to return. The rate includes the wait for a molecule, so it can't exceed the collisions, and methods that all reach that limit may still differ on the barrier. Tunnelling, other conformers and a weakly bound molecule's free gliding are left out, so the spread isn't the whole error. These are single steps on an ideal face, and not rates of growth.", "celsius": [250, 400, 550], "pressures_Pa": {"inhibitor": 100, "co-reactant": 100}}, "surfaces": {"W(110)": {"is": "bare W(110)", "work_function_eV": {"r²SCAN+rVV10": 4.99}}, "Si₃N₄": {"is": "amorphous Si₃N₄ with 4.3 NH₂ and 4.3 NH per nm²", "note": "This is one patch of 1.2 nm² of one glass, whose sites differ from each other and from other patches'. Its top has tetrahedra that share an edge, which may be unusually reactive.", "slab's_band_edges_from_the_vacuum_eV": {"r²SCAN+rVV10": {"highest_filled": -4.53, "lowest_empty": -0.76}, "HSE06-D3(BJ)": {"highest_filled": -5.15, "lowest_empty": -0.75}}}}, "precursor_on_the_clean_surfaces": {"W(110)": {"cell": "1.13 nm², 64 atoms before the gas, 3×3 k-points and 510 eV", "doubts": ["Some of these results are doubtful; see the notes after them."], "whole_molecule": {"held_by": "4 bonds between its Mo and the face's W and 6 bonds between its Cl and the face's W", "shortest_distances_Å": {"its Mo to the face's W": 2.74, "its Cl to the face's W": 2.42}, "its_most_stretched_bond": "Mo–Cl, by 18%", "bader_charge_of_the_bound_molecule_e": -1.73, "binding_energy_eV": {"r²SCAN+rVV10": -6.79, "rev-vdW-DF2": -6.19, "optB88-vdW": -6.05, "spread": "0.74 eV (11%)"}, "vibrations": "calculated", "desorption": {"log10_prefactor_per_second_at_400_C": 18.0, "log10_rate_constant_per_second": {"r²SCAN+rVV10": [-46.1, -31.8, -22.7], "rev-vdW-DF2": [-40.3, -27.3, -19.1], "optB88-vdW": [-39.0, -26.3, -18.2], "spread": [7.1, 5.5, 4.5]}}}, "fastest_reaction_by_r²SCAN+rVV10_at_400_C": {"equation": "MoCl₅ → MoCl₄* + Cl*", "doubts": ["Some of these results are doubtful; see the notes after them."], "sort": "scission of its Mo–Cl bond", "lengths_at_its_top_Å": {"Mo–Cl, parting": 2.69}, "bader_charge_of_the_gas's_atoms_at_its_end_e": -1.92, "vibrations": "calculated", "log10_prefactor_per_second_at_400_C": 12.5, "notes_on_the_results": {"doubts": ["By r²SCAN+rVV10 at 400 °C its product mostly falls back, so its rate rests on the assumed further step, and would be higher if that is quicker, as when its parts move apart on the metal or one of them desorbs."]}}, "notes_on_the_results": {"doubts": ["The search for poses also met a reacted state (MoCl₅ → MoCl₃* + Cl* + Cl*) at about -7.4 eV in r²SCAN+rVV10, below the bound molecule and every product on the surface that is given. No path to it is given, so the molecule may be held more firmly than these values and rates suggest."]}}, "Si₃N₄": {"cell": "1.16 nm², 105 atoms before the gas, 1×1 k-points and 510 eV", "doubts": ["Some of these results are doubtful; see the notes after them."], "whole_molecule": {"held_by": "1 bond between its Mo and the face's N and 2 hydrogen bonds between its Cl and the face's H", "shortest_distances_Å": {"its Mo to the face's N": 1.88, "its Cl to the face's H": 2.08}, "its_most_stretched_bond": "Mo–Cl, by 10%", "bader_charge_of_the_bound_molecule_e": -0.68, "binding_energy_eV": {"r²SCAN+rVV10": -2.49, "rev-vdW-DF2": -2.27, "optB88-vdW": -2.47, "HSE06-D3(BJ)": -2.83, "spread": "0.56 eV (22%)"}, "vibrations": "calculated", "desorption": {"log10_prefactor_per_second_at_400_C": 18.3, "log10_rate_constant_per_second": {"r²SCAN+rVV10": [-4.3, 0.8, 3.9], "rev-vdW-DF2": [-2.2, 2.4, 5.2], "optB88-vdW": [-4.1, 0.9, 4.1], "HSE06-D3(BJ)": [-7.5, -1.8]}}}, "fastest_reaction_by_r²SCAN+rVV10_at_400_C": {"equation": "N–H* + MoCl₅ → N–MoCl₄* + HCl", "sort": "exchange of its Cl with the face's N–H", "lengths_at_its_top_Å": {"N–H, parting": 3.25, "Mo–Cl, parting": 3.53, "Mo–N, forming": 1.92}, "vibrations": "calculated", "log10_prefactor_per_second_at_400_C": 12.4, "notes_on_the_results": {"doubts": ["At its path's end the HCl has given its proton to another atom, so its desorption energy includes its forming again."]}}, "other_reactions": [{"equation": "MoCl₅ → MoCl₅*, with new covalent bonds", "notes_on_the_results": {"doubts": ["At 400 °C its product mostly falls back."]}}], "notes_on_the_results": {"doubts": ["One of the face's protons moved to, or well towards, another atom under the bound molecule. The binding includes that, and no barrier to it was searched for."]}}}, "inhibitor_on_the_clean_surfaces": {"W(110)": {"cell": "1.13 nm², 64 atoms before the gas, 3×3 k-points and 540 eV", "whole_molecule": {"held_by": "1 bond between its O and the face's W", "shortest_distances_Å": {"its O to the face's W": 2.17}, "bader_charge_of_the_bound_molecule_e": 0.0, "binding_energy_eV": {"r²SCAN+rVV10": -1.22, "rev-vdW-DF2": -1.04, "optB88-vdW": -1.09, "spread": "0.18 eV (15%)"}, "vibrations": "calculated", "desorption": {"log10_prefactor_per_second_at_400_C": 16.0, "log10_rate_constant_per_second": {"r²SCAN+rVV10": [5.5, 7.9, 9.4], "rev-vdW-DF2": [7.3, 9.3, 10.5], "optB88-vdW": [6.8, 8.9, 10.2], "spread": [1.8, 1.1]}}}, "fastest_reaction_by_r²SCAN+rVV10_at_400_C": {"equation": "iPrOH → OiPr* + H*, by O–H scission", "doubts": ["Some of these results are doubtful; see the notes after them."], "sort": "scission of its O–H bond", "lengths_at_its_top_Å": {"O–H, parting": 1.18}, "bader_charge_of_the_gas's_atoms_at_its_end_e": -1.17, "barrier_eV": {"r²SCAN+rVV10": 0.28, "rev-vdW-DF2": 0.3, "optB88-vdW": 0.35, "spread": "0.07 eV (25%)"}, "top_eV": {"r²SCAN+rVV10": -0.94, "rev-vdW-DF2": -0.74, "optB88-vdW": -0.74, "spread": "0.20 eV (21%)"}, "vibrations": "calculated", "log10_prefactor_per_second_at_400_C": 12.4, "notes_on_the_results": {"doubts": ["Its reaction energy is that of a lower form of the product, to which no way was calculated."]}}, "log10_rate_of_the_fastest_reaction_per_site_per_second": {"r²SCAN+rVV10": [5.5, 5.4, 5.4], "rev-vdW-DF2": [5.5, 5.4, 5.3], "optB88-vdW": [5.5, 5.4, 5.3], "spread": [0.0, 0.0, 0.1]}, "other_reactions": [{"equation": "iPrOH → C₃H₇O* + H*, by C–H scission", "r²SCAN+rVV10": {"top_eV": -0.57}, "notes_on_the_results": {"doubts": ["A path with a saddle 0.79 eV lower was passed over, for its poorer product or its other stages."]}}]}, "Si₃N₄": {"cell": "1.16 nm², 105 atoms before the gas, 1×1 k-points and 540 eV", "whole_molecule": {"held_by": "1 hydrogen bond between its H and the face's N and 2 hydrogen bonds between its O and the face's H", "shortest_distances_Å": {"its H to the face's N": 1.92, "its O to the face's H": 1.97}, "bader_charge_of_the_bound_molecule_e": -0.03, "binding_energy_eV": {"r²SCAN+rVV10": -0.91, "optB88-vdW": -0.95, "HSE06-D3(BJ)": -0.92, "ωB97M-V": -0.89}, "vibrations": "calculated", "desorption": {"log10_prefactor_per_second_at_400_C": 16.7, "log10_rate_constant_per_second": {"r²SCAN+rVV10": [9.1, 10.8, 11.9], "rev-vdW-DF2": [9.7, 11.3, 12.3], "optB88-vdW": [8.7, 10.5, 11.6], "HSE06-D3(BJ)": [9.0, 10.8, 11.8], "ωB97M-V": [9.3, 11.0, 12.0], "spread": [1.0, 0.8, 0.7]}}}, "fastest_reaction_by_r²SCAN+rVV10_at_400_C": {"equation": "iPrOH → OiPr* + H*, by O–H scission, opening one of the face's Si–N bonds", "doubts": ["Some of these results are doubtful; see the notes after them."], "sort": "scission of its O–H bond", "lengths_at_its_top_Å": {"O–H, parting": 1.78, "N–Si, parting": 1.91, "H–N, forming": 1.03, "O–Si, forming": 2.4}, "bader_charge_of_the_gas's_atoms_at_its_end_e": -0.5, "barrier_eV": {"r²SCAN+rVV10": 1.32, "rev-vdW-DF2": 1.27, "optB88-vdW": 1.28, "ωB97M-V": 1.37}, "top_eV": {"r²SCAN+rVV10": 0.41, "optB88-vdW": 0.33, "HSE06-D3(BJ)": 0.48, "ωB97M-V": 0.49}, "vibrations": "calculated", "log10_prefactor_per_second_at_400_C": 11.7, "notes_on_the_results": {"doubts": ["By r²SCAN+rVV10 at 400 °C its product mostly falls back, so its rate rests on the assumed further step, and would be higher if that is quicker."]}}, "log10_rate_of_the_fastest_reaction_per_site_per_second": {"r²SCAN+rVV10": [-4.3, -4.2, -4.2], "rev-vdW-DF2": [-4.5, -4.7, -3.8], "optB88-vdW": [-3.5, -3.9, -3.4], "HSE06-D3(BJ)": [-5.0, -5.1, -4.2], "ωB97M-V": [-5.0, -4.4, -4.9], "spread": [1.2]}, "other_reactions": [{"equation": "NH₂* + iPrOH → OiPr* + NH₃", "r²SCAN+rVV10": {"top_eV": 0.72, "reaction_energy_with_the_by_product_in_the_gas_eV": -0.72}}]}}, "inhibitor_layers": {"W(110)": {"form": "a layer of C₃H₇O from iPrOH, held by O–W bonds (iPrOH → C₃H₇O* + ½ H₂)", "molecules_in_the_cell": 6, "molecules_per_nm2": 4.0, "height_Å": 4.6, "bonds_to_the_face": {"O–W": {"for_each_molecule": 2.7, "mean_Å": 2.2}}, "share_of_the_face_hidden_from_above": 0.89, "widest_opening_with_one_missing_Å": 2.4, "energy_of_adding_the_first_eV": {"r²SCAN+rVV10": -1.94, "rev-vdW-DF2": -1.75, "optB88-vdW": -1.84, "spread": "0.19 eV (10%)"}, "loss_by_heat": {"equation": "C₃H₇O* → C₃H₇* + O*", "doubts": ["Some of these results are doubtful; see the notes after them."], "top_eV": {"r²SCAN+rVV10": 0.58, "rev-vdW-DF2": 0.64, "optB88-vdW": 0.63, "spread": "0.06 eV (10%)"}, "reaction_energy_eV": {"rev-vdW-DF2": -0.67, "optB88-vdW": -0.61}, "vibrations": "estimated", "log10_rate_of_crossing_its_top_per_molecule_per_second": {"r²SCAN+rVV10": [7.4, 8.8, 9.7], "rev-vdW-DF2": [6.9, 8.3, 9.3], "optB88-vdW": [6.9, 8.4, 9.4], "spread": [0.5, 0.5, 0.4]}, "notes_on_the_results": {"doubts": ["By r²SCAN+rVV10 at 400 °C its product mostly falls back, so its rate of crossing is an upper limit on its decomposing by this path.", "Its top has no imaginary vibration among the atoms that were moved, so it's very flat, or needs more of the face to move.", "Its saddle is DFT's version of a proposed path's top, and wasn't joined to the reactants and the product, so a higher one may lie on the way.", "In C₃H₇O* → C₃H₇* + O* nothing was followed to the gas. Its products were reached by no joined path, and may still lie far above their lowest places. So the molecule may decompose nearly as fast as it crosses that top.", "The layer is crowded, in that its weakest molecule gains 0.8 eV less than a lone one in r²SCAN+rVV10. Any one molecule's loss can relieve that, so a fast loss may only thin the layer."]}}, "loss_by_H₂": {"equation": "C₃H₇O* + H₂ → iPrOH + H*", "doubts": ["Some of these results are doubtful; see the notes after them."], "top_eV": {"r²SCAN+rVV10": 0.3, "rev-vdW-DF2": 0.4, "optB88-vdW": 0.52, "spread": "0.22 eV (73%)"}, "reaction_energy_with_the_by_product_in_the_gas_eV": {"r²SCAN+rVV10": 0.72, "rev-vdW-DF2": 0.68, "optB88-vdW": 0.89, "spread": "0.21 eV (29%)"}, "vibrations": "calculated", "log10_rate_per_molecule_per_second": {"r²SCAN+rVV10": [-4.2, -0.2, 1.8], "rev-vdW-DF2": [-2.7, 0.6], "optB88-vdW": [-3.3, -0.2, 0.6]}, "notes_on_the_results": {"doubts": ["Its path passes through a minimum at -1.48 eV in r²SCAN+rVV10, and its rate includes the wait there, with another state's vibrations standing in for that minimum's.", "One of its bonds parts where no saddle was located, so its saddle is that of another stage.", "This is of H₂'s binding. No bound state of the whole molecule was found.", "The layer is crowded, in that its weakest molecule gains 0.8 eV less than a lone one in r²SCAN+rVV10. Any one molecule's loss can relieve that, so a fast loss may only thin the layer."]}}}, "Si₃N₄": {"form": "a layer of C₃H₇O and H from iPrOH, held by O–Si bonds, in which each molecule has opened one of the face's own bonds (iPrOH → C₃H₇O* + H*)", "doubts": ["Some of these results are doubtful; see the notes after them."], "molecules_in_the_cell": 2, "molecules_per_nm2": 1.7, "height_Å": 3.8, "bonds_to_the_face": {"O–Si": {"for_each_molecule": 1.0, "mean_Å": 1.65}}, "share_of_the_face_hidden_from_above": 0.41, "widest_opening_from_above_Å": 6.1, "widest_opening_with_one_missing_Å": 8.3, "face's_protons_left_in_the_cell": {"N–H": 17}, "energy_of_adding_the_first_eV": {"r²SCAN+rVV10": -1.88, "rev-vdW-DF2": -1.7, "optB88-vdW": -1.87, "HSE06-D3(BJ)": -1.83, "ωB97M-V": -1.88, "spread": "0.18 eV (10%)"}, "notes_on_the_results": {"doubts": ["By r²SCAN+rVV10 this form wouldn't be taken up in 100 s at 100 Pa and then stay for a second, between 100 and 300 °C, so the layer may not form.", "The layer that we call full hides 41% of the face, not counting the face's own groups, and has an opening 6.1 Å wide. One more molecule can be added, and only our criterion on its energy stops the layer there.", "Its first molecule's energy is -1.88 eV in r²SCAN+rVV10, where the separate calculation of its reactions on the clean face gave -1.16, at another site or in another pose or cell."]}}}, "precursor_on_a_full_layer": {"W(110)": {"note": "These take the layer as given, though r²SCAN+rVV10 doesn't show it to stay at 250 or 400 or 550 °C.", "cell": "1.48 nm², with 150 atoms in the slab and its layer, 2×2 k-points and a cutoff of 540 eV", "doubts": ["Some of these results are doubtful; see the notes after them."], "whole_molecule": {"held_by": "bonding of its Mo to the face's W and bonding of its Cl to the face's W", "shortest_distances_Å": {"its Cl to the face's W": 2.43, "its Mo to the face's W": 2.6}, "bader_charge_of_the_bound_molecule_e": -1.94, "binding_energy_eV": {"r²SCAN+rVV10": -4.99, "rev-vdW-DF2": -4.23, "optB88-vdW": -4.17, "spread": "0.82 eV (16%)"}, "vibrations": "estimated", "desorption": {"log10_prefactor_per_second_at_400_C": 18.7, "log10_rate_constant_per_second": {"r²SCAN+rVV10": [-28.6, -18.0, -11.4], "rev-vdW-DF2": [-21.3, -12.4, -6.8], "optB88-vdW": [-20.7, -11.9, -6.4], "spread": [7.9, 6.1, 5.0]}}}, "reactions": "No further reaction was searched, since in the learned potential the precursor reacts freely with the face itself. The products of scission of its Mo–Cl bond didn't keep their bonds as DFT relaxed them.", "notes_on_the_results": {"doubts": ["The search moved inhibitors by up to 2.7 Å across the face, and the energies include that. No barrier to those moves was calculated, so the layer may block more than this shows."]}}, "Si₃N₄": "It wasn't calculated, since this layer isn't shown to stay at any of these temperatures, by any of the methods."}, "precursor_on_a_layer_with_one_molecule_missing": {"W(110)": {"note": "These take the layer as given, though r²SCAN+rVV10 doesn't show it to stay at 250 or 400 or 550 °C.", "cell": "1.48 nm², with 139 atoms in the slab and its layer, 2×2 k-points and a cutoff of 540 eV", "not_searched": ["No further reaction was searched, since in the learned potential the precursor reacts freely with the face itself."], "whole_molecule": {"held_by": "bonding of its Mo to the face's W and bonding of its Cl to the face's W", "shortest_distances_Å": {"its Cl to the face's W": 2.44, "its Mo to the face's W": 2.59}, "bader_charge_of_the_bound_molecule_e": -2.06, "binding_energy_eV": {"r²SCAN+rVV10": -5.28, "rev-vdW-DF2": -4.62, "optB88-vdW": -4.55, "spread": "0.73 eV (14%)"}, "vibrations": "estimated", "desorption": {"log10_prefactor_per_second_at_400_C": 18.7, "log10_rate_constant_per_second": {"r²SCAN+rVV10": [-31.4, -20.2, -13.1], "rev-vdW-DF2": [-25.1, -15.3, -9.2], "optB88-vdW": [-24.4, -14.8, -8.7], "spread": [7.0, 5.4, 4.4]}}}, "fastest_reaction_by_r²SCAN+rVV10_at_400_C": {"doubts": ["Some of these results are doubtful; see the notes after them."], "sort": "scission of its Mo–Cl bond", "lengths_at_its_top_Å": {"Mo–Cl, parting": 2.69}, "barrier_eV": "Its top lies below the bound state that is given.", "top_eV": {"r²SCAN+rVV10": -5.75, "rev-vdW-DF2": -5.2, "optB88-vdW": -5.17, "spread": "0.58 eV (10%)"}, "reaction_energy_eV": {"r²SCAN+rVV10": -5.98, "rev-vdW-DF2": -5.35, "optB88-vdW": -5.28, "spread": "0.70 eV (12%)"}, "vibrations": "from the clean face and estimated", "notes_on_the_results": {"doubts": ["A constrained structure stands in for its transition state, so its rate is rough.", "Its top is a structure with its reacting bonds held near the proposed lengths, since DFT's own scan from there met no smooth crest (a tenth of such scans rose by over 0.2 eV and then fell).", "The search moved inhibitors by up to 1.7 Å across the face, and the energies include that. No barrier to those moves was calculated, so the layer may block more than this shows.", "Other bonds changed too, or an inhibitor was pushed up, and the energies include that."]}}, "log10_rate_of_the_fastest_reaction_per_site_per_second": {"r²SCAN+rVV10": [4.1, 4.1, 4.0], "rev-vdW-DF2": [4.1, 4.1, 4.0], "optB88-vdW": [4.1, 4.1, 4.0], "spread": [0.0, 0.0, 0.0]}}, "Si₃N₄": "It wasn't calculated, since this layer isn't shown to stay at any of these temperatures, by any of the methods."}, "comparison": {"about": "These are calculated steps on ideal slabs, and no forecast of whether or where a film grows, even where the methods agree. A rule that we built on such steps called 22 of 50 published cases of selective deposition rightly (44%), where always saying “no selectivity” gets 25. What follows comes from the same states as the rates above. The precursor's uptake is how often an empty site gains it for at least a second. Where the bound molecule stays that long, every collision is assumed to count, less any that a calculated saddle before that state turns back. Otherwise it's the collisions times the chance of its likeliest reaction that leaves its central atom there. It has a range where a product can fall back or carry that atom off, or where the whole molecule, if it ignored its neighbours, would fill most sites but leaves within a second, as the further step that uses that state up takes a second or no time. Where r²SCAN+rVV10 has a by-product leave within that second, its calculated exit is the further step, and gives no range. By our own criterion the inhibitor stays where a lone molecule takes the layer's form within 100 s at 100 Pa, and then can't return to the gas within a second. A form that loses an H to a metal, or an acidic one to a bare metallic nitride's N or a metal's adsorbed O (whose hop to the metal is assumed), stays instead unless it's over 0.2 eV uphill in free energy, with that H adsorbed or gone as H₂ at 0.1 Pa, and always where we lack the H's energy. The layer is then taken to be complete, unless heat removes one of its molecules, or takes one over the top of a scission on a metal (other than a β hydrogen's), within a second, which may only thin it, and the precursor then has no rate. Nor has it where a form that wouldn't last crosses such a top, or loses one of two fragments other than H, sooner than it returns to the gas. Otherwise, where no form stays the surface is taken to be clean, though a few molecules may still break there, and where only another form does, whose layer wasn't calculated, the precursor has no rate. A layer is full by our own cut-off on what a further molecule gains, and a missing molecule's site is as it was before the inhibitor came. Further bonds, cross-links and reactions of a molecule's leftover ligands are left out, and only a few sorts of loss were searched. A form that has given off a by-product is assumed not to return, though on a hydroxylated oxide it might, by taking a neighbouring OH's proton.", "the_inhibitor's_fate": {"W(110)": {"r²SCAN+rVV10": ["thins or decomposes", "thins or decomposes", "thins or decomposes"], "rev-vdW-DF2": ["thins or decomposes", "thins or decomposes", "thins or decomposes"], "optB88-vdW": ["thins or decomposes", "thins or decomposes", "thins or decomposes"]}, "Si₃N₄": {"r²SCAN+rVV10": ["doesn't stay by the paths that were found", "doesn't stay by the paths that were found", "doesn't stay by the paths that were found"], "rev-vdW-DF2": ["doesn't stay by the paths that were found", "doesn't stay by the paths that were found", "doesn't stay by the paths that were found"], "optB88-vdW": ["doesn't stay by the paths that were found", "doesn't stay by the paths that were found", "doesn't stay by the paths that were found"], "HSE06-D3(BJ)": ["doesn't stay by the paths that were found", "doesn't stay by the paths that were found", "doesn't stay by the paths that were found"], "ωB97M-V": ["doesn't stay by the paths that were found", "doesn't stay by the paths that were found", "doesn't stay by the paths that were found"]}}, "log10_of_the_precursor's_uptake_on_W(110)_over_that_on_Si₃N₄": {"without the inhibitor": {"r²SCAN+rVV10": [0.0, 0.1, 0.5], "rev-vdW-DF2": [0.0, 0.5, "0.4 to 1.4"], "optB88-vdW": [0.0, 0.0]}}, "at_400_C": {"the inhibitor": "By r²SCAN+rVV10, on W(110) the inhibitor thins or decomposes, and on Si₃N₄ it doesn't stay by the paths that were found. On W(110) heat breaks up a better-held molecule of the layer in very roughly 10^-9 s (C₃H₇O* → C₃H₇* + O*, -0.8 eV), though its fragments may rejoin. What that leaves can differ from the calculated gap. On W(110) H₂ removes a better-held molecule of the layer in very roughly 10^0 s (C₃H₇O* + H₂ → iPrOH + H*, +0.7 eV), which may only thin it, as it's crowded. What that leaves can differ from the calculated gap. ", "without the inhibitor": "By r²SCAN+rVV10, on W(110) the precursor binds by 6.8 eV and stays, and is assumed to be taken up at every collision, which is an upper limit, as any barrier on its way in is left out. On Si₃N₄ the precursor is taken up by reacting (N–H* + MoCl₅ → N–MoCl₄* + HCl), at about 10^4 s⁻¹. On Si₃N₄ that uptake is an empty site's, but most sites hold the whole molecule, and so react at about 10^2 s⁻¹. Its calculated uptake is within tenfold on the two by all 3 methods. It's over 1 s⁻¹ on both by all 3 methods."}}, "run_times": {"about": "Measured hours of all the calculations that this pair draws on, most of which other records share. A card is a GPU.", "programs": ["dft", "dft", "PET-MAD-S 1.6.0", "simple-dftd3 1.7"], "r²SCAN+rVV10": {"core_hours": 2210.87}, "rev-vdW-DF2": {"core_hours": 173.71}, "optB88-vdW": {"core_hours": 193.7}, "HSE06-D3(BJ)": {"core_hours": 4.87, "card_hours": 0.1}, "ωB97M-V": {"core_hours": 10.96, "card_hours": 0.07}, "searches, and other runs": {"core_hours": 499.18, "card_hours": 0.2}}}